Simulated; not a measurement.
{"formula": "TiMn3Ir2Al2", "space_group": "P-4m2", "property": "magnetic ground state among collinear orders", "method": {"name": "r²SCAN", "program": "dft", "known_error": "On metals of V to Ni other than oxides and halides in our tests, it told rightly whether a magnet has a net moment or is an antiferromagnet in 82 of 96, made strong magnets' net moments 14% too large on average, and gave moments to 13 of 22 that have no magnetic order. Its competing phases and elements may have used any of our builds. Put on one zero, their energies agreed within 0.13 meV per atom in nine of ten, but about one magnetic run in fifty ended in another state."}, "notes": ["The moments are spins alone, and a site's is that within a sphere whose radius is about 0.4 of its atom's shortest bond.", "A label such as Mn1 counts that element's sites, in the structure's order.", "The values with spin–orbit coupling rest on a further run, with no atom moved and the spins started along c. All the others leave it out.", "Plain r²SCAN's moments in the antiferromagnetic metals that we tested were about right where the measured ones are large, but 1 to 2 μB too high where those are about 2 μB or less. Plain r²SCAN also gives moments, small or large, to many metals that have no magnetic order.", "r²SCAN's large moments on Mn made several metals' volumes over 5% too large in our tests."], "caution": "Some of these results are doubtful; see the notes after them.", "values": {"magnetic_order": "antiferromagnetic", "kind_of_order_is_decided_in_this_method": true, "net_moment_μB_per_formula_unit": 0.0, "site_moments_μB": {"Mn1": [3.65, -3.65], "Mn2": [3.49, -3.49], "Ir": [0.04, -0.04]}, "with_spin_orbit": {"sizes_of_spin_moments_μB": {"Mn": {"from": 3.49, "to": 3.64}}}, "without_it_on_the_same_k_points": {"sizes_of_spin_moments_μB": {"Mn": {"from": 3.48, "to": 3.65}}}, "list_of_orders": [{"order": "the ground state's order (spins opposed in all of the Mn1–Mn2 pairs at 2.58 Å, none of the Mn2–Mn2 pairs at 4.40 Å and all at 4.43 Å)", "energy_meV_per_magnetic_atom": -128}, {"order": "spins opposed in all of the Mn1–Mn2 pairs at 2.58 Å, none of the Mn2–Mn2 pairs at 4.40 Å and none at 4.43 Å", "energy_meV_per_magnetic_atom": -84}, {"order": "spins opposed in half of the Mn1–Mn2 pairs at 2.58 Å, all of the Mn2–Mn2 pairs at 4.40 Å and half at 4.43 Å", "energy_meV_per_magnetic_atom": -51}, {"order": "parallel spins", "energy_meV_per_magnetic_atom": 0}]}, "structure": {"cell": {"a": 4.398, "c": 5.841}, "sites": [["Ti", "1a", 0, 0, 0], ["Mn", "1c", 0.5, 0.5, 0.5], ["Mn", "2g", 0, 0.5, 0.27], ["Ir", "2g", 0, 0.5, 0.7592], ["Al", "1b", 0.5, 0.5, 0], ["Al", "1d", 0, 0, 0.5]], "relaxed_in": "r²SCAN", "starting_structure": "a calculated one from the Open Quantum Materials Database"}, "ground_state": {"method": "r²SCAN", "program": "dft", "energy_above_hull_meV_per_atom": 1}, "notes_on_the_results": {"notes": ["By their coarse meshes of k-points, the list's energies can be several meV off.", "Spins are opposed in all of the Mn1–Mn2 pairs at 2.58 Å. The spins form alternating (001) layers, 1.3 to 3.2 Å apart.", "This is the lowest state found from 17 collinear starts. The list's distances and energies, per Mn, are from rougher runs with fewer k-points, on one structure close to the final one. With the two compared states relaxed and with the full k-points, this state lies 91 meV per Mn below the state whose large Mn spins are parallel. The list leaves out further states, from −34 up."]}}